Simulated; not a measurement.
{"formula": "Cu2(PO4)F", "space_group": "C2/c", "property": "effective masses", "method": {"name": "r²SCAN without spin–orbit coupling or phonons, as the bare bands' conductivity masses, averaged over each edge's carriers at 300 K", "program": "The DFT code and BoltzTraP2 26.3.1", "known_error": "We have no test on magnets or on bands as narrow as its electrons' and holes', whose masses depend strongly on the functional, and whose real carriers often hop as small polarons."}, "notes": ["A carrier's mass is the harmonic mean over directions.", "The distance to the next band is the least at one k-point, among the states within 0.1 eV of the edge.", "The masses are averaged over magnetic domains.", "The moments are held in their order, which a real crystal may have lost at 300 K. Another order, even of nearly the same energy, can halve or double a heavy mass.", "Values are capped at 50 mₑ. A heavier mass is only rough, and the interpolation's noise can make it far too light.", "The remaining notes are on the crystal's structure and ground state.", "r²SCAN can choose the wrong magnetic order, or give one to a crystal that really has none."], "caution": "Some of these results are doubtful; see the notes after them.", "values": {"electron_mass_mₑ": 24, "electron_masses_by_direction_mₑ": {"along b": 12, "at 7° from a": 46, "at 7° from the normal to the ab plane": "over 50"}, "electron_density_of_states_mass_mₑ": 11, "effective_density_of_conduction_states_at_300_K_per_cm3": 9.6e+20, "distance_to_the_next_conduction_band_of_its_spin_eV": 0.07, "hole_mass_mₑ": 18, "hole_masses_by_direction_mₑ": {"at 21° from the normal to the ab plane": 8.8, "along b": 32, "at 6° from [10−1]": 41}, "hole_density_of_states_mass_mₑ": 15, "effective_density_of_valence_states_at_300_K_per_cm3": 1.4e+21, "distance_to_the_next_valence_band_of_its_spin_eV": 0.0}, "structure": {"cell": {"a": 12.71, "b": 6.179, "c": 10.051, "beta": 119.2}, "sites": [["Cu", "8f", 0.0618, 0.2422, 0.0026], ["Cu", "8f", 0.1524, 0.3832, 0.3489], ["P", "8f", 0.1717, 0.1082, 0.8013], ["O", "8f", 0.0769, 0.0738, 0.6349], ["O", "8f", 0.137, 0.3046, 0.8679], ["O", "8f", 0.1824, 0.0853, 0.402], ["O", "8f", 0.2041, 0.3466, 0.1889], ["F", "8f", 0.0256, 0.3794, 0.4042]], "relaxed_in": "r²SCAN", "starting_structure": "a measured one from the Crystallography Open Database"}, "ground_state": {"method": "r²SCAN", "program": "dft", "energy_above_hull_meV_per_atom": 0, "magnetic_order": "antiferromagnetic"}, "notes_on_the_results": {"notes": ["Electrons: 11.5 mₑ along b, 45.7 at 7° from a and 67 at 7° from the normal to the ab plane, with a harmonic mean of 24.2. Their density-of-states mass, with all bands and valleys, is 11.4 mₑ. At the edge's own wavevector, the next band of its spin lies 0.13 eV higher. Among the states within 0.1 eV of the edge, that vertical distance falls to about 0.07 eV.", "The gap of these bands, 1.16 eV, is well under HSE06's, 3.96, but HSE06 can overstate the gaps of such compounds, so either may be the nearer.", "The magnetic cell is twice as large as the crystal's primitive cell. That folds the bands, so the next band can be the same one, brought from another wavevector.", "The remaining notes are on the crystal's structure and ground state.", "Without a U, the gap in r²SCAN of a compound with moments on an open d shell can be several times too narrow."]}, "run_times": {"this_property": ["r²SCAN single point with band energies, 10 runs (64 atoms, 72 k-points, spin-polarised): from 92 s (bands at 2 k-points) to 4.7 min (bands at 108 k-points) on 16 vCPUs (AMD EPYC), summing to 36 min.", "BoltzTraP2, band interpolation and Boltzmann transport (64 atoms, 36 bands, 235 irreducible k-points): 7 s on 4 vCPUs (AMD EPYC).", "Together these used 9.7 vCPU-hours."]}}